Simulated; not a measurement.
{"formula": "BaGdAgS3", "space_group": "Cmcm", "property": "effective masses", "method": {"name": "r²SCAN+rVV10 without spin–orbit coupling or phonons, as the bare bands' conductivity masses, averaged over each edge's carriers at 300 K", "program": "The DFT code and BoltzTraP2 26.3.1", "known_error": "We have no test on magnets, whose masses depend strongly on the functional."}, "notes": ["A carrier's mass is the harmonic mean over directions.", "The distance to the next band is the least at one k-point, among the states within 0.1 eV of the edge.", "Spin–orbit coupling on its heavy atoms can change the masses markedly.", "The moments are held in their order, which a real crystal may have lost at 300 K. Another order, even of nearly the same energy, can halve or double a heavy mass.", "The remaining notes are on the crystal's structure and ground state.", "The gap in r²SCAN+rVV10 is typically 20 to 30% too narrow, by our tests.", "r²SCAN+rVV10 can choose the wrong magnetic order, or give one to a crystal that really has none."], "caution": "The crystal's structure or ground state is in some doubt; see the notes after the results.", "structure": {"cell": {"a": 4.133, "b": 13.639, "c": 10.349}, "sites": [["Ag", "4c", 0, 0.4687, 0.25], ["Ba", "4c", 0, 0.7466, 0.25], ["Gd", "4a", 0, 0, 0], ["S", "4c", 0, 0.0769, 0.25], ["S", "8f", 0, 0.3646, 0.0515]], "relaxed_in": "r²SCAN+rVV10", "starting_structure": "a calculated one from the Alexandria database"}, "values": {"electron_mass_mₑ": 0.81, "electron_masses_by_direction_mₑ": {"along a": 0.53, "along b": 1.0, "along c": 1.2}, "electron_density_of_states_mass_mₑ": 0.83, "effective_density_of_conduction_states_at_300_K_per_cm3": 1.9e+19, "distance_to_the_next_conduction_band_of_its_spin_eV": 0.28, "hole_mass_mₑ": 0.92, "hole_masses_by_direction_mₑ": {"along a": 0.56, "along c": 1.3, "along b": 1.4}, "hole_density_of_states_mass_mₑ": 0.96, "effective_density_of_valence_states_at_300_K_per_cm3": 2.4e+19, "distance_to_the_next_valence_band_of_its_spin_eV": 0.03}, "ground_state": {"method": "r²SCAN+rVV10", "program": "dft", "energy_above_hull_meV_per_atom": 0, "magnetic_order": "antiferromagnetic"}, "notes_on_the_results": {"notes": ["The magnetic cell is twice as large as the crystal's primitive cell. That folds the bands, so the next band can be the same one, brought from another wavevector.", "The remaining notes are on the crystal's structure and ground state.", "Learned potentials relaxed some other structures of this formula and put them higher, and DFT didn't calculate them, so one may still be lower."]}, "run_times": {"this_property": ["r²SCAN+rVV10 single point with band energies, 8 runs (24 atoms, 72 k-points, spin-polarised): from 27 s (bands at 32 k-points) to 3.8 min (bands at 160 k-points) on 16 vCPUs, summing to 19 min.", "BoltzTraP2, band interpolation and Boltzmann transport (24 atoms, 12 bands, 539 irreducible k-points): 11 s on 4 vCPUs (Intel Xeon).", "Together these used 5.2 vCPU-hours."]}}